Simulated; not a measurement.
{"title": "A matched pair for the selective deposition of Ru: Ru(EtCp)₂, with SiMe₂(NMe₂)₂ as the inhibitor, on Ru(0001) and on Ta₂O₅", "precursor": "Ru(EtCp)₂ [bis(ethylcyclopentadienyl)ruthenium]", "inhibitor": "SiMe₂(NMe₂)₂ [bis(dimethylamino)dimethylsilane]", "co-reactant": "H₂ [hydrogen]", "series": ["Selective deposition: Ru(EtCp)₂ [bis(ethylcyclopentadienyl)ruthenium], after each inhibitor, on two surfaces. The first is bare Ru(0001), and the second is amorphous Ta₂O₅ with 4.7 OH per nm²", "Selective deposition: Ru(EtCp)₂ [bis(ethylcyclopentadienyl)ruthenium], after SiMe₂(NMe₂)₂ [bis(dimethylamino)dimethylsilane], on two surfaces. The first is bare Ru(0001), and the second is each member in turn"], "method": "Plane-wave PAW DFT, on periodic slabs. Learned potentials quenched any glass and proposed the poses and paths, and r²SCAN+rVV10 refined the lowest, so it gives the structures, bond lengths and charges. The other functionals' energies are single points on those structures, with hybrids only where the slab has a gap. A lower pose or path may exist, and only a few sorts of first reaction were searched. On a layer those were up to three sorts at what is left of the surface, and one attack on the inhibitor.", "known_errors": "Such calculations failed our test of whether they predict a measured selectivity. A kinetic rule, which we fixed beforehand, turned their energies into a call of growth on one surface, on the other, or with no selectivity. It was right for 22 of 50 published cases (44%), where always saying “no selectivity” is right for 25. Of the 25 selective cases it got 6 and had 3 backwards, and it called 9 of the other 25 selective. Where all the functionals agreed it was right for 19 of 38. On 24 further cases it got 11, as does that same guess. This tests the slabs, the energies and that rule together, and says nothing of any one energy's accuracy. The simpler comparisons of rates that are given here weren't tested themselves, and neither they nor the methods' agreement should be read as a forecast of whether or where a film grows. Each surface is one small, ideal patch, which is taken to stay as it is. A rate is that of the most reactive site that was found, however scarce, so a face with few such sites can seem as reactive as one with many. Steps, grain boundaries, dirt, later reactions, the precursor's decomposition in the gas and the growth of nuclei are left out, so a ratio of first steps' rates isn't a film's selectivity. This method's transition states missed our check against measurements: r²SCAN+rVV10 put 18 of 19, mostly of small molecules on silicon and metals, lower against the gas than experiments do, and was off by 0.38 eV on average (76% of their mean size, or 3.7 decades in a rate at 250 °C), and rev-vdW-DF2 by 0.30 eV (59%). A second check judged r²SCAN+rVV10's mean errors by pass marks that we fixed beforehand. Its measurements are mostly of small molecules, and its desorptions mostly of weakly bound ones, near 200 K. The 55 free-energy barriers to desorption from metals were 22% off, mostly too high, which passes, but is no better than guessing one value for all (rev-vdW-DF2 was 30% off, mostly too low, and misses). Without Au and Ag r²SCAN+rVV10's error is 32%, which would miss. The 31 on bare oxides and graphite were 18% off, which passes (rev-vdW-DF2 was 29% off, and misses). The 20 prefactors of desorption were 1.5 decades off, mostly too high, which only just passes, but is no better than guessing one value for all. The 16 free-energy barriers to a first reaction on metals were 26% off, mostly too low, which misses (rev-vdW-DF2 was 26% off, mostly too low, and misses). The 14 free-energy barriers to a layer's decomposition on metals were 51% off, mostly too high, which misses, and is no better than guessing one value for all (rev-vdW-DF2 was 50% off, and misses). The worst was four times too high, in a perfect layer that left its fragments no free site, and 3 more layers gave no value. The 10 chances that a precursor reacts at a collision were 4.2 decades off, too high in 8, which misses, and is no better than guessing one value for all (rev-vdW-DF2 was 4.0 decades off, too high in 8, and misses). About half of those references are our estimates from the dose that saturates a face, whereas the calculation is for its best site. The 12 chances that H₂ or CH₄ reacts at a collision with a metal were 1.6 decades off, too high in 12, which passes (rev-vdW-DF2 was 1.0 decades off, too high in 10, and passes). The 43 full layers' densities were 27% off, which misses. On metals the outcome was right for 42 of 43 molecules that react on heating, and 18 of 27 that leave whole, which misses. Another 5 of its slowest cases hadn't ended. No rate was checked for a precursor of Mo, Ru or Hf, on a native oxide, or for any precursor on a layer. The Ta₂O₅ slab isn't in its lowest form. The values here count from the slab as it was prepared, unless they say otherwise.", "definitions": "Energies are electronic ones, in eV, with no zero-point term. A binding energy, a top and a reaction energy count from the surface and the molecule apart, and are negative where they lie lower. A reaction's top is its highest saddle, or what stands in for one, and its products may lie higher still. Its barrier is that top above the whole molecule's bound state, as it's given. No barrier was searched between that state and the gas or a path's start, so the desorption barrier is taken as the binding's size. A reaction's values are those of the site where its path was followed, and its product may lie lower at another. A table of the fastest reaction's rates takes each method's own fastest at each temperature. But on a layer each reaction's way in from the gas was followed too, and gives the top where it's the harder step. A layer's loss counts from the intact layer, with any co-reactant apart. It's that of one of the better-held molecules, so a weaker one may go sooner, and the last ones later. A method that has no value for it is given r²SCAN+rVV10's in the fates. Those and the uptakes are a freshly dosed layer's, before any co-reactant. A star marks what is bound to the surface, and ·H a molecule or ligand that has taken up a hydrogen.", "rates": {"about": "Rates are by transition-state theory, from each named method's energies on r²SCAN+rVV10's structures, with a value for each temperature. The spread is the range of the methods' logarithms. rev-vdW-DF2 and optB88-vdW are close kin, so their agreement shows little. Gases are ideal, with their translation, rigid rotation, symmetry number and spin. Calculated vibrations are r²SCAN+rVV10's harmonic ones, of the whole molecule and of the surface's light atoms that it engages. A small imaginary one counts as real, and any under 50 cm⁻¹ is raised to that. Estimated vibrations come from a rule of ours, which turns a gas's rigid motions into soft vibrations and is fitted to calculated ones, so their prefactors are only typical ones. On 919 calculated states, most of them outside that fit, it misses the free energy's thermal part by 12% on average (about 13-fold in a rate at 280 °C), and by far more with bulky ligands, so it's shifted to match a like calculated state where there is one. For a bulky precursor that is bonded or reacting on an insulator's layer, that shift instead comes from fits of ours to how tightly its structure is held, made on about 4,000 calculated states. With each face left out in turn, they miss those states' thermal part by 5% on average (about threefold in a rate at 250 °C). They're less sure in the most crowded states, and at a top that is no saddle. On a conductor's layer the same fits are used, and are less sure, since they were made on insulators. They're corrected there by half of their mean miss on the clean face, for that precursor or else for others. Every site is taken to cover 0.2 nm², to match the calculated one, to ignore its neighbours and to trap each molecule that strikes it while it's empty. Desorption follows from that by detailed balance. “At once” marks a constant over kT/h, about 10¹³ s⁻¹, where this theory fails and no spread is given. A reaction's rate is how fast an unreacted site is converted for good, if that were its only reaction. A product can fall back until its by-product leaves, or until a further step uses it up, which is assumed to take a second. Only the time that a site spends unreacted is counted, so a rate can exceed that step's. A reaction with no barrier, whose product lies below the bound molecule, is taken straight from the gas, with no wait as that molecule, so its rate is an upper limit. A layer's group that leaves as a molecule counts as lost only once it's in the gas. An H atom that splits off an arriving molecule on a metal is assumed not to return. The rate includes the wait for a molecule, so it can't exceed the collisions, and methods that all reach that limit may still differ on the barrier. Tunnelling, other conformers and a weakly bound molecule's free gliding are left out, so the spread isn't the whole error. These are single steps on an ideal face, and not rates of growth.", "celsius": [150, 250, 350], "pressures_Pa": {"precursor": 10, "inhibitor": 100, "co-reactant": 100}}, "surfaces": {"Ru(0001)": {"is": "bare Ru(0001)", "work_function_eV": {"r²SCAN+rVV10": 5.15}}, "Ta₂O₅": {"is": "amorphous Ta₂O₅ with 4.7 OH per nm²", "note": "This is one patch of 1.3 nm² of one glass, whose sites differ from each other and from other patches'.", "slab's_band_edges_from_the_vacuum_eV": {"r²SCAN+rVV10": {"highest_filled": -6.63, "lowest_empty": -2.87}, "HSE06-D3(BJ)": {"highest_filled": -7.41, "lowest_empty": -2.54}}}}, "precursor_on_the_clean_surfaces": {"Ru(0001)": {"doubts": ["Some of these results are doubtful; see the notes after them."], "whole_molecule": {"shortest_distances_Å": {"its Ru to the face's Ru": 2.56, "its C to the face's Ru": 2.14}, "its_most_stretched_bond": "Ru–C, by 114%", "bader_charge_of_the_bound_molecule_e": -0.38, "binding_energy_eV": {"r²SCAN+rVV10": -3.15, "rev-vdW-DF2": -2.7, "optB88-vdW": -2.62, "spread": "0.53 eV (17%)"}, "vibrations": "calculated", "desorption": {"log10_prefactor_per_second_at_250_C": 18.1, "log10_rate_constant_per_second": {"r²SCAN+rVV10": [-20.3, -13.0, -8.0], "rev-vdW-DF2": [-15.0, -8.6, -4.3], "optB88-vdW": [-14.0, -7.9, -3.7], "spread": [6.3, 5.1, 4.3]}}}, "fastest_reaction_by_r²SCAN+rVV10_at_250_C": {"equation": "Ru(EtCp)₂ → C₁₄H₁₇Ru* + H*, by C–H scission", "doubts": ["Its top is the highest structure on the lowest way through all that DFT's search calculated, and may be no true saddle.", "Some of these results are doubtful; see the notes after them."], "sort": "scission of one of its C–H bonds", "lengths_at_its_top_Å": {"C–H, parting": 1.44}, "bader_charge_of_the_gas's_atoms_at_its_end_e": -0.59, "reaction_energy_eV": {"r²SCAN+rVV10": -3.94, "rev-vdW-DF2": -3.44, "optB88-vdW": -3.31, "spread": "0.63 eV (16%)"}, "vibrations": "calculated", "log10_prefactor_per_second_at_250_C": 13.0, "notes_on_the_results": {"doubts": ["An approximate top stands in for its transition state, so its rate is rough.", "On its path the molecule comes near its periodic image, so the values include that contact."]}}, "other_reactions": [{"equation": "Ru(EtCp)₂ → Ru(EtCp)* + EtCp*", "no_result": "DFT followed it, but its top, its product or its rate was unsound, so its values are left out. As calculated it wasn't clearly faster than those that are given, though it might be."}], "notes_on_the_results": {"doubts": ["The bound molecule comes within 2.3 Å of its periodic image, so its energy includes that contact.", "The bound molecule has a bond far longer than in the gas (Ru–C, by 114%), so it's only loosely called whole. Its binding, and the barriers that count from it, are those of a molecule that has already opened or partly come apart."]}}}, "inhibitor_on_the_clean_surfaces": {"Ru(0001)": {"whole_molecule": {"shortest_distances_Å": {"its N to the face's Ru": 2.3}, "its_most_stretched_bond": "Si–N, by 4%", "bader_charge_of_the_bound_molecule_e": 0.05, "binding_energy_eV": {"r²SCAN+rVV10": -2.08, "rev-vdW-DF2": -1.63, "optB88-vdW": -1.66, "spread": "0.45 eV (22%)"}, "vibrations": "calculated", "desorption": {"log10_prefactor_per_second_at_250_C": 20.5, "log10_rate_constant_per_second": {"r²SCAN+rVV10": [-3.6, 1.0, 4.1], "rev-vdW-DF2": [1.7, 5.3, 7.8], "optB88-vdW": [1.4, 5.0, 7.5], "spread": [5.3, 4.3, 3.7]}}}, "fastest_reaction_by_r²SCAN+rVV10_at_250_C": {"equation": "SiMe₂(NMe₂)₂ → C₆H₁₇N₂Si* + H*, by C–H scission", "doubts": ["Some of these results are doubtful; see the notes after them."], "sort": "scission of one of its C–H bonds", "lengths_at_its_top_Å": {"C–H, parting": 1.42}, "bader_charge_of_the_gas's_atoms_at_its_end_e": -0.55, "reaction_energy_eV": {"r²SCAN+rVV10": -2.75, "rev-vdW-DF2": -2.23, "optB88-vdW": -2.15, "spread": "0.60 eV (22%)"}, "vibrations": "calculated", "log10_prefactor_per_second_at_250_C": 12.3, "notes_on_the_results": {"doubts": ["Its reaction energy is that of a lower form of the product, to which no way was calculated."]}}, "other_reactions": [{"equation": "SiMe₂(NMe₂)₂ → SiMe₂(NMe₂)* + NMe₂*", "r²SCAN+rVV10": {"reaction_energy_eV": -2.41}, "notes_on_the_results": {"doubts": ["At 250 °C its product mostly falls back."]}}]}}, "inhibitor_layers": {"Ru(0001)": {"form": "a layer of SiC₆H₁₇N₂ from SiMe₂(NMe₂)₂, held by C–Ru and N–Ru bonds (SiMe₂(NMe₂)₂ → SiC₆H₁₇N₂* + ½ H₂)", "molecules_in_the_cell": 3, "molecules_per_nm2": 1.9, "height_Å": 5.5, "bonds_to_the_face": {"C–Ru": {"for_each_molecule": 1.7, "mean_Å": 2.22}, "N–Ru": {"for_each_molecule": 1.3, "mean_Å": 2.29}}, "share_of_the_face_hidden_from_above": 0.93, "widest_opening_from_above_Å": 1.3, "widest_opening_with_one_missing_Å": 5.4, "loss_by_heat": {"equation": "C₆H₁₇N₂Si* → CH₂* + C₅H₁₅N₂Si*", "doubts": ["Only the scission of one of each molecule's Si–C bonds was searched. Its other bonds may part far sooner.", "Some of these results are doubtful; see the notes after them."], "reaction_energy_eV": {"r²SCAN+rVV10": -0.59, "rev-vdW-DF2": -0.53, "optB88-vdW": -0.32, "spread": "0.27 eV (46%)"}, "vibrations": "calculated and estimated", "log10_rate_of_crossing_its_top_per_molecule_per_second": {"r²SCAN+rVV10": [10.8, 11.1, 11.4], "rev-vdW-DF2": [10.8, 11.2, 11.4], "optB88-vdW": [8.9, 9.6, 10.1], "spread": [1.9, 1.6, 1.3]}, "notes_on_the_results": {"doubts": ["By r²SCAN+rVV10 at 250 °C its product mostly falls back, so its rate of crossing is an upper limit on its decomposing by this path.", "In C₆H₁₇N₂Si* → CH₂* + C₅H₁₅N₂Si* nothing was followed to the gas. Its products were reached by no joined path, and may still lie far above their lowest places. So the molecule may decompose nearly as fast as it crosses that top.", "Its reaction energy is that of a lower form of the product, to which no way was calculated."]}}, "loss_by_H₂": {"equation": "C₆H₁₇N₂Si* + H₂ → SiMe₂(NMe₂)₂ + H*", "doubts": ["Some of these results are doubtful; see the notes after them."], "reaction_energy_with_the_by_product_in_the_gas_eV": {"r²SCAN+rVV10": 0.63, "rev-vdW-DF2": 0.38, "optB88-vdW": 0.56, "spread": "0.25 eV (40%)"}, "vibrations": "calculated", "log10_rate_per_molecule_per_second": {"r²SCAN+rVV10": [0.7, 1.6, 2.1], "rev-vdW-DF2": [0.1, 0.9, 1.4], "optB88-vdW": [-0.5, 0.5, 1.1], "spread": [1.2, 1.1, 1.0]}, "notes_on_the_results": {"doubts": ["The layer is crowded, in that its weakest molecule gains 1.4 eV less than a lone one in r²SCAN+rVV10. Any one molecule's loss can relieve that, so a fast loss may only thin the layer."]}}}}, "precursor_on_a_full_layer": {"Ru(0001)": {"note": "These take the layer as given, though r²SCAN+rVV10 doesn't show it to stay at 150 or 250 or 350 °C.", "cell": "1.57 nm², with 178 atoms in the slab and its layer, 2×2 k-points and a cutoff of 510 eV", "not_searched": ["The clean face's reaction Ru(EtCp)₂ → Ru(EtCp)* + EtCp* wasn't searched here."], "whole_molecule": {"shortest_distances_Å": {"its H to an inhibitor's N": 2.49}, "height_of_its_Ru_above_the_undisturbed_layer's_highest_heavy_atom_Å": 1.5, "bader_charge_of_the_bound_molecule_e": 0.01, "binding_energy_eV": {"r²SCAN+rVV10": -0.79, "rev-vdW-DF2": -0.65, "optB88-vdW": -0.9, "spread": "0.25 eV (32%)"}, "vibrations": "estimated", "desorption": {"log10_prefactor_per_second_at_250_C": 18.2, "log10_rate_constant_per_second": {"r²SCAN+rVV10": [10.2, 11.7, 12.8], "rev-vdW-DF2": [11.9, "at once", "at once"], "optB88-vdW": [8.8, 10.6, 11.8], "spread": [3.1, null, null]}}}, "fastest_reaction_by_r²SCAN+rVV10_at_250_C": {"equation": "Ru(EtCp)₂ → C₁₄H₁₇Ru* + H*, by C–H scission", "doubts": ["Some of these results are doubtful; see the notes after them."], "sort": "scission of one of its C–H bonds", "lengths_at_its_top_Å": {"C–H, parting": 1.52}, "reaction_energy_eV": {"r²SCAN+rVV10": -0.4, "rev-vdW-DF2": -0.16, "optB88-vdW": -0.4, "spread": "0.24 eV (60%)"}, "vibrations": "estimated", "log10_prefactor_per_second_at_250_C": 12.9, "notes_on_the_results": {"doubts": ["By r²SCAN+rVV10 at 250 °C its H could return within a second, so its rate holds only if that H is carried off.", "Its saddle wasn't followed down to the reactants and the products.", "The search moved inhibitors by up to 1.6 Å across the face, and the energies include that. No barrier to those moves was calculated, so the layer may block more than this shows."]}}}, "Ta₂O₅": {"note": "These take the layer as given, though r²SCAN+rVV10 doesn't show it to stay at 250 or 350 °C.", "not_searched": ["The clean face's reaction Ru(EtCp)₂ → Ru(EtCp)* + EtCp* wasn't searched here."], "whole_molecule": {"shortest_distances_Å": {"its H to an inhibitor's N": 2.44}, "height_of_its_Ru_above_the_undisturbed_layer's_highest_heavy_atom_Å": 1.5, "bader_charge_of_the_bound_molecule_e": 0.0, "binding_energy_eV": {"r²SCAN+rVV10": -0.64, "rev-vdW-DF2": -0.54, "optB88-vdW": -0.81, "HSE06-D3(BJ)": -0.66, "ωB97M-V": -0.74, "spread": "0.27 eV (42%)"}, "vibrations": "estimated", "desorption": {"log10_rate_constant_per_second": {"r²SCAN+rVV10": [12.0, "at once", "at once"], "rev-vdW-DF2": ["at once", "at once", "at once"], "optB88-vdW": [9.9, 11.5, 12.6], "HSE06-D3(BJ)": [11.7, 13.0, "at once"], "ωB97M-V": [10.7, 12.2, "at once"]}}}}}, "precursor_on_a_layer_with_one_molecule_missing": {"Ru(0001)": {"note": "These take the layer as given, though r²SCAN+rVV10 doesn't show it to stay at 150 or 250 or 350 °C.", "cell": "1.57 nm², with 152 atoms in the slab and its layer, 2×2 k-points and a cutoff of 510 eV", "not_searched": ["No further reaction was searched, since in the learned potential the precursor reacts freely with the face itself."], "whole_molecule": {"shortest_distances_Å": {"its H to the face's Ru": 2.92}, "height_of_its_Ru_above_the_undisturbed_layer's_highest_heavy_atom_Å": 0.3, "bader_charge_of_the_bound_molecule_e": -0.09, "binding_energy_eV": {"r²SCAN+rVV10": -1.18, "rev-vdW-DF2": -1.0, "optB88-vdW": -1.32, "spread": "0.32 eV (27%)"}, "vibrations": "estimated", "desorption": {"log10_prefactor_per_second_at_250_C": 18.2, "log10_rate_constant_per_second": {"r²SCAN+rVV10": [5.5, 8.0, 9.6], "rev-vdW-DF2": [7.6, 9.7, 11.0], "optB88-vdW": [3.8, 6.6, 8.5], "spread": [3.8, 3.1, 2.5]}}}, "fastest_reaction_by_r²SCAN+rVV10_at_250_C": {"equation": "Ru(EtCp)₂ → C₁₄H₁₇Ru* + H*, by C–H scission", "doubts": ["Some of these results are doubtful; see the notes after them."], "sort": "scission of one of its C–H bonds", "lengths_at_its_top_Å": {"C–H, parting": 1.43}, "reaction_energy_eV": {"rev-vdW-DF2": -0.75, "optB88-vdW": -1.08}, "vibrations": "estimated", "log10_prefactor_per_second_at_250_C": 13.2, "notes_on_the_results": {"doubts": ["By r²SCAN+rVV10 at 250 °C its H could return within a second, so its rate holds only if that H is carried off.", "Its saddle wasn't followed down to the reactants and the products."]}}}}, "run_times": {"about": "Measured hours of all the calculations that this pair draws on, most of which other records share. A card is a GPU.", "programs": ["dft", "dft", "PET-MAD-S 1.6.0", "simple-dftd3 1.7"], "r²SCAN+rVV10": {"core_hours": 2267.27, "card_hours": 0.26}, "rev-vdW-DF2": {"core_hours": 189.44}, "optB88-vdW": {"core_hours": 200.54}, "HSE06-D3(BJ)": {"core_hours": 0.4, "card_hours": 0.34}, "ωB97M-V": {"core_hours": 0.99, "card_hours": 0.83}, "searches, and other runs": {"core_hours": 876.0, "card_hours": 0.33}}}